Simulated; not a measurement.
{"formula": "HfCoNiSi2", "space_group": "I-4m2", "property": "magnetic moments under pressure", "method": {"name": "r²SCAN, from cells of slightly less and more volume with the shape and atoms relaxed, at 0 K", "program": "dft", "known_error": "In our tests of r²SCAN on three strongly magnetic metals, the net moment's fall with pressure was within 12% of the measured one in two of them, but three times too small in YFe₂, and in 29 crystals whose d ln m/d ln V was 1 or more, another meta-GGA found no magnetic order in half, and typically differed by a factor of two in the rest."}, "notes": ["The values leave out spin–orbit coupling.", "The remaining notes are on the crystal's structure and ground state.", "r²SCAN puts the magnetic metals Cr, Fe and Co too low in energy beside many of their compounds, so one that has been made can seem unstable, most of all where that element is among its competing phases.", "r²SCAN can give a metal moments that are too large, or that the real one lacks, and can choose the wrong order."], "structure": {"cell": {"a": 3.734, "c": 9.559}, "sites": [["Hf", "2a", 0, 0, 0], ["Co", "2c", 0, 0.5, 0.25], ["Ni", "2d", 0, 0.5, 0.75], ["Si", "4e", 0, 0, 0.379]], "relaxed_in": "r²SCAN", "starting_structure": "a calculated one from the Alexandria database"}, "values": {"log_moment_slope_with_log_volume": 1.72, "hydrostatic_bulk_modulus_GPa": 187}, "ground_state": {"method": "r²SCAN", "program": "dft", "energy_above_hull_meV_per_atom": 18, "magnetic_order": "antiferromagnetic"}, "notes_on_the_results": {"notes": ["With 2% less and more volume (steps of 0.02 in ln V), and the shape and atoms relaxed, in the same magnetic order, the pressure changes by +3.90 and −3.57 GPa, which is a bulk modulus of 187 GPa. Each 1% of volume changes a by 0.38% and c by 0.24%.", "The integral of the spin density's size, which is 0.31 μB per atom, changes by −3.43% when squeezed and by +3.46% when stretched, so d ln m/d ln V is 1.72."]}, "run_times": {"this_property": ["r²SCAN relaxation in a fixed cell, 5 runs (20 atoms, 507 k-points, spin-polarised): from 46 s (2 steps) to 57 s (3 steps) on 16 vCPUs (AMD EPYC), summing to 4.2 min."]}}